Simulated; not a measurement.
{"formula": "LaScAu4Al2", "space_group": "R-3m", "property": "Mössbauer parameters", "of": {"nucleus": "197Au"}, "method": {"name": "r²SCAN", "program": "dft", "known_error": "Those of linear gold(I) were 11 to 38% too small, and those of square-planar gold(III) up to 1.9 mm/s off, most of all where the measured one is near zero."}, "notes": ["Spin–orbit coupling is left out, which can move the gradients at and beside Au. In our tests it moved some heavy elements' by next to nothing, and Bi's in Bi₂Se₃ by over half.", "The line was fitted to shifts from −1.47 to +2.45 mm/s, so one outside that range may be further off."], "structure": {"cell": {"a": 4.526, "c": 27.171}, "sites": [["La", "3a", 0, 0, 0], ["Sc", "3b", 0, 0, 0.5], ["Au", "6c", 0, 0, 0.1244], ["Au", "6c", 0, 0, 0.3979], ["Al", "6c", 0, 0, 0.2358]], "relaxed_in": "r²SCAN", "starting_structure": "a calculated one from the Alexandria database"}, "values": {"sites": {"Au1": {"isomer_shift_mm_per_s": null, "quadrupole_splitting_mm_per_s": 0.91, "Vzz_1e21_V_per_m2": 8.57, "asymmetry": 0, "Vzz_axis": "along c (towards a neighbouring Al)"}, "Au2": {"isomer_shift_mm_per_s": null, "quadrupole_splitting_mm_per_s": 1.51, "Vzz_1e21_V_per_m2": 14.3, "asymmetry": 0, "Vzz_axis": "along c (towards a neighbouring Sc)"}}}, "ground_state": {"method": "r²SCAN", "program": "dft", "energy_above_hull_meV_per_atom": 101, "magnetic_order": "none"}, "notes_on_the_results": {"notes": ["The parameters are for atoms at rest. Velocities are for the γ ray of 77.3 keV. The splitting has the sign of eQVzz, for the ground level's tabulated quadrupole moment Q of +547 mb (Stone, IAEA, INDC(NDS)-0833, 2021). A site's number counts its element's sites in the structure's order.", "At Au1 the isomer shift comes out as +4.25 mm/s.", "At Au2 the isomer shift comes out as +5.59 mm/s.", "By Löwdin's projections in the DFT code, Au1's d orbitals hold 9.60 electrons, and dxy + dx²−y² − (dxz + dyz)/2 − dz² is −0.04, with z along the axis of Vzz; Au2's d orbitals hold 9.58 electrons, and dxy + dx²−y² − (dxz + dyz)/2 − dz² is 0.00, with z along the axis of Vzz. These counts move charge from anions to cations, so they compare only between sites with like neighbours, and to about 0.03 electron. A positive imbalance makes Vzz more positive, but uneven p orbitals, which aren't counted, often outweigh it.", "The isomer shift is against a source in Pt, from the density at the nucleus by a straight line that is fitted to the measured shifts of 12 sites. It misses those by nearly a fifth of their range, so the shift isn't given as a value."]}, "run_times": {"this_property": ["r²SCAN single point with electric field gradients (8 atoms, 2,700 k-points): 2.4 min on 4 vCPUs (Intel Xeon).", "r²SCAN single point with electric field gradients on a coarser k-mesh as a check (8 atoms, 1,372 k-points): 21 s on 4 vCPUs (Intel Xeon).", "r²SCAN single point (8 atoms, 722 k-points): 35 s on 4 vCPUs (Intel Xeon).", "Together these used 13 vCPU-minutes."]}}